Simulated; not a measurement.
{"formula": "ScRh4Sn6", "space_group": "I-42m", "property": "electric field gradients and quadrupole couplings", "method": {"name": "r²SCAN", "program": "dft", "known_error": "In our tests on 74 crystals, 83 quadrupole couplings of various elements lay typically 10% from the measured ones, and within 25% four times in five, though small ones can be far off."}, "notes": ["The gradients are for atoms at rest. Vzz is the tensor's principal value of largest size. A coupling is the size of eQVzz/h, for the isotope's tabulated quadrupole moment Q (Stone, IAEA, INDC(NDS)-0833, 2021). A site's number counts its element's sites in the structure's order.", "Spin–orbit coupling is left out, which can move the gradients at and beside Sn. In our tests it moved some heavy elements' by next to nothing, and Bi's in Bi₂Se₃ by over half."], "caution": "Some of these results are doubtful; see the notes after them.", "structure": {"cell": {"a": 6.887, "c": 9.63}, "sites": [["Sc", "2a", 0, 0, 0], ["Rh", "8i", 0.1882, 0.1882, 0.4267], ["Sn", "4c", 0, 0.5, 0], ["Sn", "8i", 0.1582, 0.1582, 0.7091]], "relaxed_in": "r²SCAN", "starting_structure": "a calculated one from the Alexandria database"}, "values": {"sites": {"Sc": {"Vzz_1e21_V_per_m2": 2.45, "asymmetry": 0.0, "Vzz_axis": "along c", "isotope": "45Sc", "quadrupole_coupling_size_MHz": 13.1, "highest_NQR_line_MHz": 2.8}, "Rh": {"Vzz_1e21_V_per_m2": -3.57, "asymmetry": 0.59}, "Sn1": {"Vzz_1e21_V_per_m2": 31.0, "asymmetry": 0.43}, "Sn2": {"Vzz_1e21_V_per_m2": -23.2, "asymmetry": 0.12}}}, "ground_state": {"method": "r²SCAN", "program": "dft", "energy_above_hull_meV_per_atom": 50, "magnetic_order": "none"}, "notes_on_the_results": {"notes": ["At Rh, Sn1 and Sn2, a coarser mesh of k-points may change the gradient by up to a quarter, or by 0.04 × 10²¹ V/m² where it is small."]}, "run_times": {"this_property": ["r²SCAN single point with electric field gradients (11 atoms, 10×10×10 k-mesh): 18 s on 16 vCPUs (AMD EPYC).", "r²SCAN single point with electric field gradients (11 atoms, 384 k-points): 37 s on 4 vCPUs (AMD EPYC).", "Together these used 7.3 vCPU-minutes."]}}